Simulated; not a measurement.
{"formula": "Y3CuGeS7", "space_group": "P6_3", "property": "point defect", "of": {"defect": "F on S's site", "site": ["S", "6c", 0.1013, 0.2581, 0.5462]}, "method": {"name": "r²SCAN supercell at one k-point, searched from several starting structures in PBEsol, corrected for its size, and set against HSE06's band edges", "program": "VASP 6.6.1, with our DFT code for the band edges and the permittivity, and pydefect 0.10.1 for the correction"}, "notes": ["Charges from +1 to −1 were calculated, in a supercell of 48 atoms whose images lie 9.8 Å apart. There, at one mean-value k-point, away from Γ, VASP relaxed twelve defect structures with PBEsol, and then, with r²SCAN, the best at each charge that the defect held. A relaxation stops, often at its first step in the second functional, once it is predicted to gain under 4 meV more in the first or 8 meV in the second, and that gain is counted. One that runs out of steps may have up to 50 meV left. The size correction (after Kumagai and Oba) uses a static permittivity of 14.6 to 16.4 by axis. Of three sites it is on the one that is lowest at a charge of +1, by 0.05 and 0.46 eV in PBEsol. Its other charges were started only there, and on another site its levels may differ.", "F₂ is taken as no richer than at 1000 K and 1 bar, and all else is at 0 K.", "The remaining notes are on the crystal's structure and ground state.", "r²SCAN puts Cu's and Ag's filled d levels too high, so such a compound's gap is typically 0.6 to 1.1 eV too narrow, and can close."], "caution": "Some of these results are doubtful; see the notes after them.", "structure": {"cell": {"a": 9.844, "c": 5.855}, "sites": [["Y", "6c", 0.1359, 0.3582, 0], ["Cu", "2a", 0, 0, 0.0673], ["Ge", "2b", "1/3", "2/3", 0.4185], ["S", "2b", "1/3", "2/3", 0.7929], ["S", "6c", 0.0987, 0.577, 0.2593], ["S", "6c", 0.1013, 0.2581, 0.5462]], "relaxed_in": "r²SCAN", "starting_structure": "a calculated one from the Materials Project"}, "values": {"host_band_gap_eV": 2.86, "stable_charges": [1, -1], "further_charges_may_be_stable": true, "transition_levels": [{"charges": "+1/-1", "above_valence_band_eV": 2.25, "below_conduction_band_eV": 0.61}], "formation_energy_with_fermi_level_at_valence_band_top_eV": {"+1": 0.16, "-1": 4.66}, "formation_energy_with_fermi_level_in_mid_gap_eV": 1.59, "growth_for_these_energies": {"favours_the_defect": "most", "chemical_potentials_from_elements_at_0_K_eV": {"F": -4.41, "S": -0.78}, "in_equilibrium_with": ["elemental Ge", "solid Y₂S₃ (structure by analogy)", "solid Cu₅Ge₂S₇ (structure by analogy)", "solid YSF from the Materials Project"]}}, "ground_state": {"method": "r²SCAN", "program": "our DFT code", "energy_above_hull_meV_per_atom": 0, "magnetic_order": "none"}, "notes_on_the_results": {"notes": ["Aligned by the mean electrostatic potential, HSE06's valence-band top lies 0.52 eV below r²SCAN's, and its conduction-band bottom 0.19 eV above r²SCAN's, whose gap is 2.15 eV with the supercell's settings. Unless it is said below, a deep level stays put while those edges move, so its depth changes by that edge's shift.", "The level (+1/−1) takes more than one electron at once, but there the charge 0 lies 0.02 eV higher with its electron self-trapped (and its self-interaction taken out), so near that a negative U isn't shown.", "At a charge of +1, it has 2 Y at 2.23 to 2.26 Å, where S had 1 Cu at 2.22 Å and 3 Y at 2.74 to 2.80 Å (of which 1 Y is now 3.75 Å away and 1 Cu is now 2.75 Å away), and lies 0.8 Å off the site. At a charge of −1, it has 2 Y at 2.20 to 2.24 Å and 1 Cu at 2.66 Å, where S had 1 Cu at 2.22 Å and 3 Y at 2.74 to 2.80 Å (of which 1 Y is now 3.87 Å away), and lies 0.9 Å off the site, and one S atom has moved 0.8 Å towards the defect's site.", "The following capture's numbers are only for information, and aren't settled, since one of its two states is never stable. At a charge of 0 the defect can capture a hole from the valence-band top, which frees 2.27 eV. The atoms then move, by 2.5 amu^½ Å in mass-weighted distance, and give 0.61 eV to phonons, so the emission peaks at 1.66 eV. Of that relaxation, 0.12 eV is the correction for the cell's size, mostly for the ions' polarisation beyond it. The motion and its forces are only those within the cell. By the forces that set off that motion, the phonons' mean energy is 33 meV, and so the Huang–Rhys factor is 18. That makes the band 0.34 eV wide at half its height in the cold, and 0.45 eV at 300 K. The two states' parabolas cross 1.1 eV up, which is the classical barrier to capture without light. Any error in HSE06's gap passes into these energies. This capture is at the level (+1/0), 2.27 eV above the valence-band top and 0.59 eV below the conduction-band bottom. That isn't among the levels above, since the state at a charge of 0 misses being stable by 0.02 eV where it comes nearest. In that state the electron traps itself. 26% of its orbital is on one Ge, with 43% in all on four S and 6% on one Y nearby. The Ge's 4 bonds to S, of 2.19 to 2.25 Å, lengthen by between 0.08 and 0.15 Å.", "With the Fermi level at the valence-band top, the formation energy is 2.44 eV at a charge of 0. By these runs that charge is never stable.", "Only the nearest neighbours are listed, so longer bonds may be left out. HSE06 often makes so wide a gap too narrow, by a few tenths of an eV or, in the widest, by over 2 eV, so levels may lie further from one edge or both than is given, and one just inside the true gap may be missed. The edges' error also passes into the formation energies of charged states, and of those with a shallow or localised carrier."], "on_the_method": {"known_error": "Twenty donors' levels were 0.15 eV from measured ones on average, but the seven deeper than 0.1 eV were 0.4 off and the worst 1.4; formation energies were 0.5 eV off for Schottky and Frenkel pairs, nearly all in halides, and a like calculation of neutral oxygen vacancies was 0.8 eV off."}}, "run_times": {"this_property": ["Our DFT code, r²SCAN single point (24 atoms, 36 k-points): 18 s on 4 vCPUs (AMD EPYC).", "Our DFT code, HSE06 single point with band energies (24 atoms, 36 k-points, bands at 3 k-points): 3.8 min on 16 vCPUs (AMD EPYC).", "Our DFT code, r²SCAN single point with band energies (24 atoms, 45 k-points, bands at 4 k-points): 28 s on 4 vCPUs (AMD EPYC).", "Our DFT code, r²SCAN DFPT Γ-point phonons, permittivity and Born charges with their ground state (24 atoms, 45 k-points, further k-points of its own for the field's response): 2.0 min on 16 vCPUs (AMD EPYC).", "pydefect, finite-size charge corrections, 16 runs: 2 to 4 s each on 4 vCPUs (AMD EPYC), summing to 43 s.", "Its runs, timed or not, include those on the perfect crystal, and any on an element, but not those behind its hull of competing phases."]}}